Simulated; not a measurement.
{"formula": "CaMnMo2O8", "space_group": "I-4m2", "property": "effective masses", "method": {"name": "r²SCAN+U without spin–orbit coupling or phonons, as the bare bands' conductivity masses, averaged over each edge's carriers at 300 K", "program": "The DFT code and BoltzTraP2 26.3.1"}, "notes": ["A carrier's mass is the harmonic mean over directions.", "The distance to the next band is the least at one k-point, among the states within 0.1 eV of the edge.", "The moments are held in their order, which a real crystal may have lost at 300 K. Another order, even of nearly the same energy, can halve or double a heavy mass.", "These masses can depend strongly on the U, and with the same U two codes differed by a quarter in one of our tests. Real carriers in such a crystal may hop as small polarons, which are left out.", "The remaining notes are on the crystal's structure and ground state.", "In our tests on oxides of divalent Mn or Ni, the gap in r²SCAN with a U was mostly too narrow, by up to 1.8 eV.", "r²SCAN+U can choose the wrong magnetic order, or give one to a crystal that really has none."], "caution": "Some of these results are doubtful; see the notes after them.", "values": {"electron_mass_mₑ": 1.6, "electron_masses_by_direction_mₑ": {"in the ab plane": 1.7, "along c": 1.4}, "electron_density_of_states_mass_mₑ": 1.5, "effective_density_of_conduction_states_at_300_K_per_cm3": 4.8e+19, "distance_to_the_next_conduction_band_of_its_spin_eV": 0.25, "hole_mass_mₑ": 4.6, "hole_masses_by_direction_mₑ": {"in the ab plane": 3.4, "along c": 13}, "hole_density_of_states_mass_mₑ": 4.0, "effective_density_of_valence_states_at_300_K_per_cm3": 2e+20, "distance_to_the_next_valence_band_of_its_spin_eV": 0.31}, "structure": {"cell": {"a": 7.15, "c": 6.593}, "sites": [["Ca", "2a", 0, 0, 0], ["Mn", "2c", 0, 0.5, 0.25], ["Mo", "2b", 0, 0, 0.5], ["Mo", "2d", 0, 0.5, 0.75], ["O", "8i", 0.1978, 0, 0.6625], ["O", "8i", 0.3074, 0, 0.0839]], "relaxed_in": "r²SCAN+U (U = 1.7 eV on Mn and 2.7 eV on Mo)", "starting_structure": "a calculated one from the Alexandria database"}, "ground_state": {"method": "r²SCAN+U", "program": "dft", "energy_above_hull_meV_per_atom": 82, "magnetic_order": "antiferromagnetic"}, "notes_on_the_results": {"notes": ["The magnetic cell is twice as large as the crystal's primitive cell. That folds the bands, so the next band can be the same one, brought from another wavevector."], "on_the_method": {"known_error": "We have no test on magnets or on bands as narrow as its holes', whose masses depend strongly on the functional and the U, and whose real carriers often hop as small polarons."}}, "run_times": {"this_property": ["r²SCAN+U single point with band energies, 5 runs (24 atoms, 108 k-points, spin-polarised): from 25 s (bands at 23 k-points) to 2.3 min (bands at 320 k-points) on 16 vCPUs (AMD EPYC), summing to 6.0 min.", "BoltzTraP2, band interpolation and Boltzmann transport (24 atoms, 12 bands, 128 irreducible k-points): 6 s on 4 vCPUs (AMD EPYC).", "Together these used 97 vCPU-minutes."]}}